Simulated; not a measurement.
{"series": "Ions by the loss of SMe from MMe(SMe), in the gas", "what_changes": "the central atom, M", "about": "These values are gathered from the members' own records, and the series may have further members that aren't given here. A pair of members is compared in the methods that have both. The methods disagree on it if two put it in opposite orders, each by more than any stated margin, and it's otherwise too close to tell if one is within that margin. Signs are counted likewise. A percentage is null where the mean size is within the margin. Agreement between methods doesn't show that they're right.", "quantities": [{"quantity": "the threshold at 0 K of dissociative attachment, with the electron on what is lost, in eV", "methods_and_checks": ["A threshold is the least energy that an electron has to bring for the parts at rest, with no barrier or resonance calculated, and a negative one means that the step gives out energy. Single points in PySCF, in a triple-zeta basis with diffuse functions (quadruple zeta for CCSD(T)), on ωB97X-D3(BJ) structures, with a shared spin–orbit shift and, unless the value is vertical, zero-point energy. A member may never have been made. Each ion has the lowest form that any start reached. Other isomers weren't searched for, and may lie lower. Thresholds of attachment aren't checked against measurements."], "members": [{"member": "e⁻ + ZnMe(SMe) → ZnMe + SMe⁻", "ωB97M-V": 1.59, "PBE0-D3(BJ)": 1.61, "r²SCAN-D4": 1.6, "B2GP-PLYP-D3(BJ)": 1.63, "CCSD(T)": 1.68}, {"member": "e⁻ + AlMe(SMe) → AlMe + SMe⁻", "ωB97M-V": 0.38, "PBE0-D3(BJ)": 0.75, "r²SCAN-D4": 0.87, "B2GP-PLYP-D3(BJ)": 0.62, "CCSD(T)": 0.48}, {"member": "e⁻ + GaMe(SMe) → GaMe + SMe⁻", "ωB97M-V": -0.06, "PBE0-D3(BJ)": 0.2, "r²SCAN-D4": 0.29, "B2GP-PLYP-D3(BJ)": 0.12, "CCSD(T)": -0.02}, {"member": "e⁻ + InMe(SMe) → InMe + SMe⁻", "ωB97M-V": -0.25, "PBE0-D3(BJ)": -0.07, "r²SCAN-D4": -0.01, "B2GP-PLYP-D3(BJ)": -0.18, "CCSD(T)": -0.29}, {"member": "e⁻ + SeMe(SMe) → SeMe + SMe⁻", "ωB97M-V": 0.54, "PBE0-D3(BJ)": 0.7, "r²SCAN-D4": 0.64, "B2GP-PLYP-D3(BJ)": 0.61, "CCSD(T)": 0.56}, {"member": "e⁻ + TeMe(SMe) → TeMe + SMe⁻", "ωB97M-V": 0.29, "PBE0-D3(BJ)": 0.46, "r²SCAN-D4": 0.39, "B2GP-PLYP-D3(BJ)": 0.39, "CCSD(T)": 0.31}], "agreement": {"margin": 0.05, "all methods": {"on_each_member's_sign": {"agree": 4, "disagree": 1, "too_close_to_tell": 1}, "on_each_pair's_order": {"agree": 14, "disagree": 1}}, "PBE0-D3(BJ) against ωB97M-V": {"on_each_member's_sign": {"agree": 5, "disagree": 1}, "on_each_pair's_order": {"agree": 14, "disagree": 0, "too_close_to_tell": 1}, "mean_difference": 0.193, "mean_absolute_difference_as_percent_of_the_mean_size": 37.3, "mean_absolute_difference_in_changes_between_members_as_percent_of_their_mean_size": 18.6}, "r²SCAN-D4 against ωB97M-V": {"on_each_member's_sign": {"agree": 4, "disagree": 1, "too_close_to_tell": 1}, "on_each_pair's_order": {"agree": 14, "disagree": 1}, "mean_difference": 0.215, "mean_absolute_difference_as_percent_of_the_mean_size": 41.5, "mean_absolute_difference_in_changes_between_members_as_percent_of_their_mean_size": 29.7}, "B2GP-PLYP-D3(BJ) against ωB97M-V": {"on_each_member's_sign": {"agree": 5, "disagree": 1}, "on_each_pair's_order": {"agree": 14, "disagree": 0, "too_close_to_tell": 1}, "mean_difference": 0.117, "mean_absolute_difference_as_percent_of_the_mean_size": 22.5, "mean_absolute_difference_in_changes_between_members_as_percent_of_their_mean_size": 12.3}, "CCSD(T) against ωB97M-V": {"on_each_member's_sign": {"agree": 5, "disagree": 0, "too_close_to_tell": 1}, "on_each_pair's_order": {"agree": 15, "disagree": 0}, "mean_difference": 0.0383, "mean_absolute_difference_as_percent_of_the_mean_size": 10.0, "mean_absolute_difference_in_changes_between_members_as_percent_of_their_mean_size": 8.4}}}, {"quantity": "the threshold at 0 K of dissociative ionisation, in eV", "methods_and_checks": ["A threshold is the least energy that an electron has to bring for the parts at rest, with no barrier or resonance calculated, and a negative one means that the step gives out energy. Single points in PySCF, in a triple-zeta basis with diffuse functions (quadruple zeta for CCSD(T)), on ωB97X-D3(BJ) structures, with a shared spin–orbit shift and, unless the value is vertical, zero-point energy. A member may never have been made. Each ion has the lowest form that any start reached. Other isomers weren't searched for, and may lie lower. The check that follows covers only the members that are marked as within it. On 16 measured thresholds of dissociative ionisation (of halomethanes, three hydrides and three carbonyls), ωB97M-V is off by a mean of 0.25 eV (2.1%), which passes the limit of 3% that was set beforehand, as do its trends."], "members": [{"member": "e⁻ + ZnMe(SMe) → ZnMe⁺ + SMe + 2 e⁻", "ωB97M-V": 10.64, "PBE0-D3(BJ)": 10.61, "r²SCAN-D4": 10.74, "B2GP-PLYP-D3(BJ)": 10.58, "CCSD(T)": 10.72}, {"member": "e⁻ + AlMe(SMe) → AlMe⁺ + SMe + 2 e⁻", "ωB97M-V": 9.91, "PBE0-D3(BJ)": 10.09, "r²SCAN-D4": 10.13, "B2GP-PLYP-D3(BJ)": 10.02, "CCSD(T)": 10.14}, {"member": "e⁻ + GaMe(SMe) → GaMe⁺ + SMe + 2 e⁻", "ωB97M-V": 9.55, "PBE0-D3(BJ)": 9.61, "r²SCAN-D4": 9.71, "B2GP-PLYP-D3(BJ)": 9.61, "CCSD(T)": 9.67}, {"member": "e⁻ + InMe(SMe) → InMe⁺ + SMe + 2 e⁻", "ωB97M-V": 8.95, "PBE0-D3(BJ)": 8.91, "r²SCAN-D4": 8.95, "B2GP-PLYP-D3(BJ)": 8.87, "CCSD(T)": 8.94}, {"member": "e⁻ + SeMe(SMe) → SeMe⁺ + SMe + 2 e⁻", "ωB97M-V": 11.18, "PBE0-D3(BJ)": 11.2, "r²SCAN-D4": 11.15, "B2GP-PLYP-D3(BJ)": 11.15, "CCSD(T)": 11.23}, {"member": "e⁻ + TeMe(SMe) → TeMe⁺ + SMe + 2 e⁻", "ωB97M-V": 10.46, "PBE0-D3(BJ)": 10.48, "r²SCAN-D4": 10.4, "B2GP-PLYP-D3(BJ)": 10.41, "CCSD(T)": 10.45}], "agreement": {"margin": 0.05, "all methods": {"on_each_member's_sign": {"agree": 6, "disagree": 0}, "on_each_pair's_order": {"agree": 15, "disagree": 0}}, "PBE0-D3(BJ) against ωB97M-V": {"on_each_member's_sign": {"agree": 6, "disagree": 0}, "on_each_pair's_order": {"agree": 15, "disagree": 0}, "mean_difference": 0.035, "mean_absolute_difference_as_percent_of_the_mean_size": 0.6, "mean_absolute_difference_in_changes_between_members_as_percent_of_their_mean_size": 9.2}, "r²SCAN-D4 against ωB97M-V": {"on_each_member's_sign": {"agree": 6, "disagree": 0}, "on_each_pair's_order": {"agree": 15, "disagree": 0}, "mean_difference": 0.065, "mean_absolute_difference_as_percent_of_the_mean_size": 0.9, "mean_absolute_difference_in_changes_between_members_as_percent_of_their_mean_size": 13.8}, "B2GP-PLYP-D3(BJ) against ωB97M-V": {"on_each_member's_sign": {"agree": 6, "disagree": 0}, "on_each_pair's_order": {"agree": 15, "disagree": 0}, "mean_difference": -0.00833, "mean_absolute_difference_as_percent_of_the_mean_size": 0.6, "mean_absolute_difference_in_changes_between_members_as_percent_of_their_mean_size": 8.9}, "CCSD(T) against ωB97M-V": {"on_each_member's_sign": {"agree": 6, "disagree": 0}, "on_each_pair's_order": {"agree": 15, "disagree": 0}, "mean_difference": 0.0767, "mean_absolute_difference_as_percent_of_the_mean_size": 0.8, "mean_absolute_difference_in_changes_between_members_as_percent_of_their_mean_size": 10.8}}}, {"quantity": "the threshold at 0 K of dissociative attachment, with the electron on what remains, in eV", "methods_and_checks": ["A threshold is the least energy that an electron has to bring for the parts at rest, with no barrier or resonance calculated, and a negative one means that the step gives out energy. Single points in PySCF, in a triple-zeta basis with diffuse functions (quadruple zeta for CCSD(T)), on ωB97X-D3(BJ) structures, with a shared spin–orbit shift and, unless the value is vertical, zero-point energy. A member may never have been made. Each ion has the lowest form that any start reached. Other isomers weren't searched for, and may lie lower. Thresholds of attachment aren't checked against measurements."], "members": [{"member": "e⁻ + ZnMe(SMe) → ZnMe⁻ + SMe", "ωB97M-V": 2.58, "PBE0-D3(BJ)": 2.55, "r²SCAN-D4": 2.57, "B2GP-PLYP-D3(BJ)": 2.58, "CCSD(T)": 2.63}, {"member": "e⁻ + InMe(SMe) → InMe⁻ + SMe", "ωB97M-V": 1.44, "PBE0-D3(BJ)": 1.4, "r²SCAN-D4": 1.39, "B2GP-PLYP-D3(BJ)": 1.44, "CCSD(T)": 1.36}, {"member": "e⁻ + SeMe(SMe) → SeMe⁻ + SMe", "ωB97M-V": 0.68, "PBE0-D3(BJ)": 0.76, "r²SCAN-D4": 0.68, "B2GP-PLYP-D3(BJ)": 0.69, "CCSD(T)": 0.65}, {"member": "e⁻ + TeMe(SMe) → TeMe⁻ + SMe", "ωB97M-V": 0.47, "PBE0-D3(BJ)": 0.55, "r²SCAN-D4": 0.48, "B2GP-PLYP-D3(BJ)": 0.52, "CCSD(T)": 0.45}], "agreement": {"margin": 0.05, "all methods": {"on_each_member's_sign": {"agree": 4, "disagree": 0}, "on_each_pair's_order": {"agree": 6, "disagree": 0}}, "PBE0-D3(BJ) against ωB97M-V": {"on_each_member's_sign": {"agree": 4, "disagree": 0}, "on_each_pair's_order": {"agree": 6, "disagree": 0}, "mean_difference": 0.0225, "mean_absolute_difference_as_percent_of_the_mean_size": 4.4, "mean_absolute_difference_in_changes_between_members_as_percent_of_their_mean_size": 6.6}, "r²SCAN-D4 against ωB97M-V": {"on_each_member's_sign": {"agree": 4, "disagree": 0}, "on_each_pair's_order": {"agree": 6, "disagree": 0}, "mean_difference": -0.0125, "mean_absolute_difference_as_percent_of_the_mean_size": 1.4, "mean_absolute_difference_in_changes_between_members_as_percent_of_their_mean_size": 2.7}, "B2GP-PLYP-D3(BJ) against ωB97M-V": {"on_each_member's_sign": {"agree": 4, "disagree": 0}, "on_each_pair's_order": {"agree": 6, "disagree": 0}, "mean_difference": 0.015, "mean_absolute_difference_as_percent_of_the_mean_size": 1.2, "mean_absolute_difference_in_changes_between_members_as_percent_of_their_mean_size": 2.3}, "CCSD(T) against ωB97M-V": {"on_each_member's_sign": {"agree": 4, "disagree": 0}, "on_each_pair's_order": {"agree": 6, "disagree": 0}, "mean_difference": -0.02, "mean_absolute_difference_as_percent_of_the_mean_size": 3.5, "mean_absolute_difference_in_changes_between_members_as_percent_of_their_mean_size": 5.6}}}]}